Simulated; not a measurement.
{"formula": "SrPdGaSi2", "space_group": "I-4m2", "property": "relaxed structure and formation energy", "method": {"name": "r²SCAN", "program": "dft", "known_error": "On alloys and other crystals with few anions or none in our tests, it missed measured formation enthalpies by 0.05 eV per atom and volumes by 1.5% on average. Its competing phases and elements may have used any of our builds. Put on one zero, their energies agreed within 0.13 meV per atom in nine of ten, but about one magnetic run in fifty ended in another state."}, "notes": ["A learned potential took the relaxation's first steps, and DFT finished it. No distortion of lower symmetry was looked for, except any that an order of spins or orbitals brings, so the crystal may be unstable against one.", "The hull is built from a list of measured and predicted phases of these elements, in the same method. Most of those were relaxed by a learned potential and then loosely by DFT, which in a few left the potential's cell as it was.", "In our tests the cohesive energies of 22 transition metals missed by 0.4 eV per atom on average, and a compound carries its elements' errors in proportion.", "The states at the Fermi level are averaged over about 0.1 eV.", "Our list of phases has no other structure of this formula, so none was compared."], "values": {"formation_energy_eV_per_atom": -0.575, "energy_above_hull_meV_per_atom": 7, "cohesive_energy_eV_per_atom": 4.19, "band_gap_eV": 0.0, "states_at_fermi_level_per_eV_per_atom": 0.23, "unenhanced_sommerfeld_coefficient_mJ_per_K2_per_mol_of_atoms": 0.55, "density_g_per_cm3": 5.68, "volume_Å3_per_atom": 18.69, "magnetic_order": "none", "dimensions_of_bonding": 3, "is_polar": false, "nearest_neighbours_Å": {"Si–Si": 2.42, "Ga–Si": 2.53, "Pd–Si": 2.53, "Sr–Si": 3.24}, "neighbours": {"Sr": "8 Si at 3.24 Å, 4 Pd at 3.35 Å and 4 Ga at 3.35 Å", "Pd": "4 Si at 2.53 Å, 4 Ga at 3.01 Å and 4 Sr at 3.35 Å", "Ga": "4 Si at 2.53 Å, 4 Pd at 3.01 Å and 4 Sr at 3.35 Å", "Si": "1 Si at 2.42 Å, 2 Pd at 2.53 Å, 2 Ga at 2.53 Å and 4 Sr at 3.24 Å"}, "lowest_mixture_of_other_formulas": [{"formula": "Sr2Pd3Si5", "space_group": "Ibam", "share_of_atoms": 0.625, "formation_energy_eV_per_atom": -0.656, "structure_is_from": "Alexandria"}, {"formula": "SrGa4", "space_group": "I4/mmm", "share_of_atoms": 0.25, "formation_energy_eV_per_atom": -0.479, "structure_is_from": "the Materials Project"}, {"formula": "Sr2PdSi3", "space_group": "Fmmm", "share_of_atoms": 0.075, "formation_energy_eV_per_atom": -0.701, "structure_is_from": "Alexandria"}, {"formula": "Si", "share_of_atoms": 0.05}], "energy_above_that_mixture_meV_per_atom": 7}, "structure": {"cell": {"a": 4.251, "c": 10.342}, "sites": [["Sr", "2a", 0, 0, 0], ["Pd", "2c", 0, 0.5, 0.25], ["Ga", "2d", 0, 0.5, 0.75], ["Si", "4e", 0, 0, 0.3829]], "relaxed_in": "r²SCAN", "before_relaxation": {"source": "a calculated one from the Alexandria database", "space_group": "I-4m2", "cell": {"a": 4.293, "c": 10.35}, "sites": [["Sr", "2a", 0, 0, 0], ["Pd", "2c", 0, 0.5, 0.25], ["Ga", "2d", 0, 0.5, 0.75], ["Si", "4e", 0, 0, 0.383]]}}, "notes_on_the_results": {"notes": ["The formation energy is relative to fcc Sr (ferromagnetic in r²SCAN, unlike the real metal; the moments lower that metal by about 8 meV per Sr atom), fcc Pd (ferromagnetic in r²SCAN, unlike the real metal; the moments lower that metal by about 10 meV per Pd atom), α-Ga and diamond Si.", "No moments survive from a start with parallel spins."]}, "run_times": {"relaxation_and_ground_state": ["The learned potential PET-MAD, first guess at the structure, which DFT may not use (5 atoms): 16 s on 4 vCPUs (AMD EPYC).", "r²SCAN single point, 4 runs (5 atoms): from 6 s (400 k-points, light settings) to 11 s (972 k-points) on 4 vCPUs (AMD EPYC), summing to 33 s.", "r²SCAN relaxation, 2 runs (5 atoms): 14 s (400 k-points, 5 steps) and 15 s (972 k-points, 3 steps) on 4 vCPUs (AMD EPYC).", "r²SCAN single point with band energies (5 atoms, 512 k-points, bands at 210 k-points): 18 s on 4 vCPUs (AMD EPYC).", "Together these used 6.4 vCPU-minutes."]}}